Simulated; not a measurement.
{"formula": "HgPdIr2O6", "space_group": "Cmmm", "property": "Mössbauer parameters", "of": {"nucleus": "193Ir"}, "method": {"name": "r²SCAN", "program": "dft", "known_error": "These runs use's own PAW data, which differ from the ground state's."}, "notes": ["Spin–orbit coupling is left out, which can move the gradients at and beside Hg and Ir. In our tests it moved some heavy elements' by next to nothing, and Bi's in Bi₂Se₃ by over half."], "caution": "The crystal's structure or ground state is in some doubt; see the notes after the results.", "values": {"sites": {"Ir": {"isomer_shift_mm_per_s": -0.9, "quadrupole_splitting_mm_per_s": 1.71, "Vzz_1e21_V_per_m2": 10.7, "asymmetry": 0.45, "Vzz_axis": "along c"}}}, "structure": {"cell": {"a": 7.185, "b": 10.555, "c": 3.122}, "sites": [["Hg", "2a", 0, 0, 0], ["Pd", "2b", 0.5, 0, 0], ["Ir", "4f", 0.25, 0.25, 0.5], ["O", "4j", 0, 0.1831, 0.5], ["O", "8p", 0.2036, 0.3676, 0]], "relaxed_in": "r²SCAN", "starting_structure": "a calculated one from the Open Quantum Materials Database"}, "ground_state": {"method": "r²SCAN", "program": "dft", "energy_above_hull_meV_per_atom": 31, "magnetic_order": "none"}, "notes_on_the_results": {"notes": ["The parameters are for atoms at rest. Velocities are for the γ ray of 73 keV. The splitting has the sign of eQVzz, for the ground level's tabulated quadrupole moment Q of +751 mb (Stone, IAEA, INDC(NDS)-0833, 2021).", "By Löwdin's projections in the DFT code, Ir's d orbitals hold 7.01 electrons, and dxy + dx²−y² − (dxz + dyz)/2 − dz² is +0.17, with z along the axis of Vzz. These counts move charge from anions to cations, so they compare only between sites with like neighbours, and to about 0.03 electron. A positive imbalance makes Vzz more positive, but uneven p orbitals, which aren't counted, often outweigh it.", "The isomer shift is against Ir metal, from the density at the nucleus by a straight line that is fitted to the measured shifts of 7 sites. So few sites make the known error itself unsure, and five of them are complex ions, which we calculated in salts of our own choice.", "The remaining notes are on the crystal's structure and ground state.", "Spin–orbit coupling takes the ground state's density of states at the Fermi level from 0.51 to 0.30 per eV per atom. So large a change may come from a sharp peak, and is then unreliable."]}, "run_times": {"this_property": ["r²SCAN single point with electric field gradients (10 atoms, 3,328 k-points): 2.2 min on 4 vCPUs (Intel Xeon).", "r²SCAN single point with electric field gradients on a coarser k-mesh as a check (10 atoms, 1,620 k-points): 65 s on 4 vCPUs (Intel Xeon).", "r²SCAN single point (10 atoms, 768 k-points): 32 s on 4 vCPUs (Intel Xeon).", "Together these used 15 vCPU-minutes."]}}